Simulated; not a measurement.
{"formula": "BaAl4Se7", "space_group": "Pc", "property": "the gap in a hybrid whose exact exchange follows the crystal's screening at every distance", "method": {"name": "a range-separated dielectric-dependent hybrid, starting from the crystal as relaxed in r²SCAN+rVV10", "program": "dft", "run_in": "DD-RSH-CAM with spin–orbit coupling", "in_general": "DD-RSH-CAM (Chen et al., 2018, Phys. Rev. Materials 2, 073803) has full exact exchange at short range, and at long range a share 1/ε∞, by r²SCAN. Elements beyond Ni bring spin–orbit coupling, except beside some lanthanides. Zero-point motion is omitted. On 37 semiconductors without O or Cu, at measured cells, its mean error was 0.16 eV, and plain HSE06's 0.22. Many oxides' gaps are 0.5 to 1 eV too wide. The DFT code gives the permittivity, the screening and the levels. Our own scripts fit the range, and find the band edges, taking levels between the k-mesh's points from a like hybrid of shorter range."}, "structure": {"cell": {"a": 7.652, "b": 6.523, "c": 14.704, "beta": 121.17}, "sites": [["Ba", "2a", 0, 0.1444, 0], ["Al", "2a", 0.0739, 0.3452, 0.3184], ["Al", "2a", 0.3296, 0.1345, 0.8209], ["Al", "2a", 0.559, 0.338, 0.3051], ["Al", "2a", 0.5652, 0.4882, 0.0445], ["Se", "2a", 0.0025, -0.0003, 0.2673], ["Se", "2a", 0.2393, 0.394, 0.5025], ["Se", "2a", 0.2402, 0.4791, 0.739], ["Se", "2a", 0.4703, 0.0125, 0.2253], ["Se", "2a", 0.5596, 0.1358, 0.0061], ["Se", "2a", 0.7481, 0.4745, 0.7401], ["Se", "2a", 0.7788, 0.3522, 0.4913]], "relaxed_in": "r²SCAN+rVV10", "starting_structure": "a measured one from the Crystallography Open Database"}, "values": {"band_gap_by_DD-RSH-CAM_in_eV": 3.87, "excess_of_the_least_direct_gap_over_the_band_gap_by_DD-RSH-CAM_in_eV": 0, "electronic_permittivity_by_r²SCAN": 5.33, "inverse_range_of_the_screening_in_Å⁻¹": 1.19}, "notes_on_the_results": {"notes": ["The DFT code calculated the crystal as relaxed in r²SCAN+rVV10, with no atom moved, and made its orbitals self-consistent in the dielectric-dependent hybrid DD-RSH-CAM. Here its share of exact exchange falls from 100% at short range to 18.8% at long range, and the rest is PBE's. The share is half way down when two electrons are 0.40 Å apart.", "The share at long range is the inverse of the electronic permittivity, which by perturbation theory in r²SCAN is 5.33, the mean of the principal values 5.25, 5.28 and 5.45.", "The inverse range, μ = 1.19 Å⁻¹, is fitted to the screening, as calculated at 1428 wavevectors in the random-phase approximation on r²SCAN's bands.", "Band gap in DD-RSH-CAM, with spin–orbit coupling: 3.87 eV, direct, at the zone-boundary point k = (0, 0.5, 0). Without the coupling the band gap is 3.89 eV. The change that the coupling makes was found on a coarser k-mesh. Here k is in the reciprocal axes of the conventional cell."]}, "run_times": {"this_calculation": ["r²SCAN DFPT permittivity and Born charges with their ground state (24 atoms, 24 k-points, further k-points of its own for the field's response): 69 s on 16 vCPUs (AMD EPYC).", "RPA@r²SCAN dielectric matrix at one q-point with its ground state (24 atoms, 2 k-points, 2,620 empty bands, 100 eV screening cutoff): 79 s on 16 vCPUs (AMD EPYC).", "DD-RSH-CAM single point (24 atoms, 18 k-points): 2.4 min on 32 vCPUs (AMD EPYC).", "DD-RSH-CAM single point (24 atoms, 8 k-points): 1.8 min on 16 vCPUs (AMD EPYC).", "DD-RSH-CAM's screened stand-in single point with band energies (24 atoms, 18 k-points, bands at 7 k-points): 5.7 min on 32 vCPUs (Intel Xeon).", "DD-RSH-CAM's screened stand-in single point with band energies (24 atoms, 8 k-points, bands at 5 k-points): 4.3 min on 16 vCPUs (AMD EPYC).", "r²SCAN+SOC single point with band energies (24 atoms, 12 k-points, with a search for the band edges over many further k-points): 28 s on 16 vCPUs (AMD EPYC).", "DD-RSH-CAM+SOC single point (24 atoms, 8 k-points): 8.3 min on 32 vCPUs (AMD EPYC).", "Together these used 11 vCPU-hours."]}}